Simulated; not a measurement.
{"formula": "TiPd4Al5", "space_group": "P4/mmm", "property": "plasma frequency and Fermi velocity", "method": {"name": "r²SCAN", "program": "The DFT code and BoltzTraP2 26.3.1", "known_error": "In our tests on 28 metals, its plasma frequencies missed the measured ones by 13% in the median and were mostly too high, most of all in the magnets Fe and FeSn, at 1.7 and 2.6 times the measured."}, "notes": ["BoltzTraP2 interpolated the bands from 366 irreducible k-points. The sums over the Fermi surface are at 300 K, without spin–orbit coupling. The plasma frequency is Drude's, unscreened. All electrons are taken to have one mean free path λ, which isn't calculated. Correlations that make electrons heavier are left out."], "structure": {"cell": {"a": 2.999, "c": 16.24}, "sites": [["Ti", "1a", 0, 0, 0], ["Pd", "2g", 0, 0, 0.2109], ["Pd", "2g", 0, 0, 0.4031], ["Al", "1d", 0.5, 0.5, 0.5], ["Al", "2h", 0.5, 0.5, 0.1142], ["Al", "2h", 0.5, 0.5, 0.307]], "relaxed_in": "r²SCAN", "starting_structure": "a calculated one from the Alexandria database"}, "values": {"plasma_frequency_eV": 5.23, "rms_fermi_velocity_1e5_m_per_s": 6.79, "resistivity_times_mean_free_path_1e-16_ohm_m2": 12.9, "lowest_plasma_frequency_eV": 4.91, "highest_plasma_frequency_eV": 5.38, "resistivity_times_mean_free_path_along_best_axis_1e-16_ohm_m2": 11.9, "resistivity_times_mean_free_path_along_worst_axis_1e-16_ohm_m2": 15.2}, "ground_state": {"method": "r²SCAN", "program": "dft", "energy_above_hull_meV_per_atom": 32, "magnetic_order": "none"}, "notes_on_the_results": {"notes": ["The plasma frequency is 5.38 eV in the ab plane and 4.91 along c, with a root mean square of 5.23. On their own k-mesh, these sums have 0.33 states per eV and atom at the Fermi level.", "The resistivity times λ is 11.9 × 10⁻¹⁶ Ω m² in the ab plane and 15.2 along c, with a harmonic mean of 12.9."]}, "run_times": {"this_property": ["r²SCAN single point with band energies (10 atoms, 324 k-points, bands at 63 k-points): 20 s on 4 vCPUs (Intel Xeon).", "r²SCAN single point with band energies, 4 runs (10 atoms, 324 k-points): from 6 s (bands at 320 k-points) to 15 s (bands at 366 k-points) on 16 vCPUs, summing to 38 s.", "BoltzTraP2, band interpolation and Boltzmann transport, 3 runs (10 atoms): from 11 s (7 bands, 366 irreducible k-points) to 15 s (6 bands, 63 irreducible k-points) on 4 vCPUs (Intel Xeon), summing to 38 s.", "Together these used 14 vCPU-minutes."]}}